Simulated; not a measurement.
{"formula": "DyIrSi", "space_group": "Pnma", "property": "relaxed structure and formation energy", "method": {"name": "r²SCAN", "program": "our DFT code", "known_error": "On compounds of trivalent lanthanides with 4f in the core in our tests, it missed measured volumes by 1.5% and five formation enthalpies by 0.1 eV per atom on average. Its competing phases and elements may have used one too. Put on one zero, their energies agreed within 0.13 meV per atom in nine of ten, but about one magnetic run in fifty ended in another state."}, "notes": ["The values with spin–orbit coupling rest on a further run, with no atom moved. All the others leave it out. The coupling's change in the states at the Fermi level is from a coarse mesh of k-points, which in our tests left it up to 0.06 per eV per atom off.", "The hull is built from a list of measured and predicted phases of these elements, in the same method. Most of those were relaxed by a learned potential and then loosely by DFT, which in a few left the potential's cell as it was.", "The states at the Fermi level are averaged over about 0.1 eV.", "The formation energy is relative to hcp Dy (taken without spin, though weak 5d moments would lower it by about 20 meV per atom), fcc Ir and diamond Si.", "Dy is calculated as trivalent, with its 4f electrons held in the core, so their moment and levels are left out. Its PAW file is pslibrary's, regenerated with an added f projector that was set by agreement with VASP.", "Holding 4f in the core leaves false steps in formation energy from one lanthanide to the next. The energy above the hull mostly cancels these steps. A frozen 4f shell overstates the lanthanides' contraction. In our r²SCAN tests against measured cells, insulators' volumes were typically 2% too large with Pr or Nd and 1 to 2% too small with Dy to Tm, against 0.5% too large with Y, La or Lu.", "Its values with spin–orbit coupling are our DFT code's without it, plus the changes that VASP finds in r²SCAN, since our DFT code can't add it with our PAW files that hold 4f electrons in the core."], "structure": {"cell": {"a": 6.856, "b": 4.228, "c": 7.361}, "sites": [["Dy", "4c", -0.0013, 0.25, 0.1869], ["Ir", "4c", 0.1553, 0.25, 0.5675], ["Si", "4c", 0.2999, 0.25, 0.8907]], "relaxed_in": "r²SCAN", "before_relaxation": {"source": "a measured one from the Crystallography Open Database", "space_group": "Pnma", "cell": {"a": 6.817, "b": 4.193, "c": 7.438}, "sites": [["Dy", "4c", 0.0044, 0.25, 0.185], ["Ir", "4c", 0.1599, 0.25, 0.5624], ["Si", "4c", 0.2627, 0.25, 0.8656]]}}, "values": {"formation_energy_eV_per_atom": -1.163, "energy_above_hull_meV_per_atom": 0, "band_gap_eV": 0.0, "states_at_fermi_level_per_eV_per_atom": 0.34, "unenhanced_sommerfeld_coefficient_mJ_per_K2_per_mol_of_atoms": 0.81, "density_g_per_cm3": 11.92, "volume_Å3_per_atom": 17.78, "magnetic_order_without_4f_moments": "none", "formation_energy_with_spin_orbit_eV_per_atom": -1.16, "band_gap_with_spin_orbit_eV": 0.0, "states_at_fermi_level_with_spin_orbit_per_eV_per_atom": 0.34, "dimensions_of_bonding": 3, "is_polar": false, "nearest_neighbours_Å": {"Ir–Si": 2.46, "Dy–Si": 2.94}, "neighbours": {"Dy": "5 Si (2 at 2.94 and 3 at 3.00 Å), 6 Ir at 2.98 to 3.30 Å and 4 Dy (2 at 3.47 and 2 at 3.55 Å) [1 more Si at 3.40 Å]", "Ir": "4 Si (1 at 2.46, 2 at 2.50 and 1 at 2.58 Å), 6 Dy at 2.98 to 3.30 Å and 2 Ir at 3.16 Å", "Si": "4 Ir (1 at 2.46, 2 at 2.50 and 1 at 2.58 Å) and 5 Dy (2 at 2.94 and 3 at 3.00 Å) [1 more Dy at 3.40 Å]"}, "shortest_distances_of_other_pairs_Å": {"Si–Si": 3.82}, "lowest_mixture_of_other_formulas": [{"formula": "Dy4Ir4Si3", "space_group": "C2/c", "share_of_atoms": 0.524, "formation_energy_eV_per_atom": -1.157, "structure_is_by_analogy": true}, {"formula": "DyIr2Si2", "space_group": "I4/mmm", "share_of_atoms": 0.238, "formation_energy_eV_per_atom": -1.185, "structure_is_from": "the Materials Project"}, {"formula": "Dy2IrSi2", "space_group": "C2/m", "share_of_atoms": 0.238, "formation_energy_eV_per_atom": -1.059, "structure_is_by_analogy": true}], "energy_above_that_mixture_meV_per_atom": -23}, "measured": ["Measured at an unlisted temperature: a = 6.817 Å, b = 4.193 Å and c = 7.438 Å (Szytuła et al., Journal of Alloys and Compounds 316, 58, 2001; COD 1526723). The relaxed volume is 0.4% larger. In the measured cell, the relaxed fractional coordinates put the farthest atom 0.32 Å from its measured place. One Si atom's 2 nearest Dy in the measured crystal lie at a mean of 2.80 Å, and in the relaxed one the same atoms lie at a mean of 3.00 Å. One Ir atom's 4 nearest Si in the measured crystal lie at a mean of 2.59 Å, and in the relaxed one the same atoms lie at a mean of 2.51 Å. Either the calculation or the measurement may be at fault, since published coordinates are often much less sure than the cell.", "The measured magnetic order is antiferromagnetic, by magnetic measurements, on a polycrystal, at low temperature (Duraj and Szytuła, Acta Physica Polonica A, 2013). The calculation holds the 4f electrons of Dy in the core, and so leaves out their moments.", "The measured Néel temperature is 7 K, by magnetic measurements, on a polycrystal (Duraj and Szytuła, Acta Physica Polonica A, 2013). The calculation holds the 4f electrons of Dy in the core, and so leaves out their moments.", "A real order can be non-collinear, or repeat over a longer distance than any of the few arrangements that are calculated.", "Measured: volume 17.72 Å³/atom (diffraction)."], "notes_on_the_results": {"notes": ["DFT reaches this structure both by itself and after a learned potential has taken the relaxation's first steps. No distortion of lower symmetry was looked for, except any that an order of spins or orbitals brings, so the crystal may be unstable against one.", "Learned potentials relaxed some other structures of this formula and put them higher, and DFT didn't calculate them. The nearest is in space group P2_13, and is estimated to lie about 90 meV per atom higher.", "The relaxed crystal is itself among the listed phases, one from the Materials Project, and the Materials Project or the COD lists a sample in its space group.", "No lower state came from starting with parallel spins."]}, "run_times": {"relaxation_and_ground_state": ["The learned potential PET-OMat, first guess at the structure, which DFT may not use (12 atoms): 7 s on 4 vCPUs (AMD EPYC).", "Our DFT code, r²SCAN single point, 6 runs (12 atoms): from 10 s (160 k-points, light settings) to 26 s (400 k-points) on 4 vCPUs (AMD EPYC), summing to 1.8 min.", "Our DFT code, r²SCAN relaxation (12 atoms, 200 k-points, 5 steps): 11 s on 16 vCPUs (AMD EPYC).", "Our DFT code, r²SCAN relaxation (12 atoms, 72 k-points, 7 steps): 20 s on 4 vCPUs (AMD EPYC).", "Our DFT code, r²SCAN single point with band energies (12 atoms, 224 k-points, bands at 198 k-points): 14 s on 16 vCPUs (AMD EPYC)."]}}